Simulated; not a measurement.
{"material": "amorphous Si₁₁Se₈₉", "family": "selector and phase-change alloys", "design": {"base": "Se", "second": "Si", "second_percent": 11, "third": null, "third_percent": 0, "fourth": null, "fourth_percent": 0}, "nominal_atomic_percent": {"Se": 89.0, "Si": 11.0}, "method": "One cell of this glass, which learned potentials quenched from the melt and DFT then relaxed. One cell's values scatter about the glass's. The melts were cooled under a load, which was chosen to bring six trial glasses near their measured densities. So fast a quench leaves more disorder than a real glass has, and the composition may really crystallise or unmix. VASP then calculated the cells in r²SCAN+rVV10 at one k-point, without spin. A cell counts as relaxed if no force is over 0.15 eV/Å. A learned potential proposes how the ions follow a strain or a field, and directions in which it slides are pinned. That can leave one cell's modulus a fifth too high. The moduli are Voigt's averages, an upper bound. Neighbours are counted within 0.4 Å of the sum of their covalent radii but not across four-membered rings, and their means are over the atoms. The mean bond length averages each kind of bond's median. The formation energy is from the elements' crystals and molecules, whose runs had their own cutoff and k-meshes, with no correction. The electrons' responses are plain r²SCAN's. The spectrum is of independent electrons on a finer mesh, with the empty bands raised by HSE06's shift. Tauc's line is fitted where α is 100,000 to 400,000 per cm. The index is at 1550 nm, from that spectrum alone. The index leaves out the defects' absorption, below the Tauc gap or under 0.25 eV in r²SCAN. A nearly gapless cell's index can be a fifth from the others'.", "check_against_measurements": {"summary": "Against measurements on chalcogenide films and glasses, this method's mean error, and its root-mean-square error in a change, were: density 3% low and 4% (32 cases, and 1 with no value); Young's modulus 14% low and 20% (32 cases); index 7% high and 11% (18 cases); dielectric constant κ 4% high and 24% (8 cases, and 2 with no value); Tauc gap 22% low and 29% (27 cases). Over amorphous materials of all sorts, they were 1% high and 2% for 50 bond lengths, and 1% high and 13% for 53 coordination numbers. Between like materials the Tauc gap did no better than predicting no change. There were too few cases to judge dielectric constant κ. No formation energy or thermal conductivity was compared.", "properties": {"density": {"bar": "met", "least_change_taken_as_resolved": "10%"}, "Young's modulus": {"bar": "missed, with an error in a change of 20%, against a bar of 13% and 44% for predicting no change", "least_change_taken_as_resolved": "22%"}, "refractive index": {"bar": "missed, with an error in a change of 11%, against a bar of 3.5% and 22% for predicting no change", "least_change_taken_as_resolved": "13%"}, "mean bond length": {"bar": "missed, with an error in a change of 2.7% among films, against a bar of 2% and 22% for predicting no change", "least_change_taken_as_resolved": "4%"}, "mean coordination number": {"bar": "missed, with an error in a change of 13% (15% among films), against a bar of 10% and 69% for predicting no change", "least_change_taken_as_resolved": "17%"}}, "failed": {"Tauc gap, between like materials": "an error in a change of 29%, against a bar of 9% and 24% for predicting no change"}}, "atoms_in_the_cell": {"Se": 89, "Si": 11}, "density_g_per_cm3": 3.957, "youngs_modulus_gpa": 12.155, "mean_coordination": 2.22, "mean_bond_length_angstrom": 2.341, "formation_energy_ev_per_atom": -0.066, "static_dielectric_constant": 7.31, "refractive_index": 2.475, "tauc_gap_ev": 1.663, "bulk_modulus_gpa": 9.79, "shear_modulus_gpa": 4.7, "electronic_dielectric_constant": 6.107, "hse06_gap_between_levels_at_gamma_ev": 1.895, "failures": [], "structure_from_the_learned_potential": {"cubic_cell_side_angstrom": 14.594, "positions_angstrom": {"Se": [[1.266, 10.659, 4.469], [1.798, 12.061, 1.062], [4.457, 8.985, 10.694], [5.383, 14.262, 9.743], [2.254, 8.942, 7.594], [12.742, 9.918, 6.066], [5.009, 3.294, 9.014], [3.416, 5.788, 11.893], [1.348, 14.427, 4.843], [9.714, 13.03, 2.512], [0.792, 14.088, 8.5], [11.637, 7.65, 0.678], [6.68, 1.659, 5.993], [7.642, 6.245, 4.696], [0.954, 9.592, 10.831], [6.936, 13.484, 1.093], [4.954, 4.347, 4.537], [13.234, 6.806, 11.912], [13.676, 4.491, 12.2], [11.246, 10.021, 0.802], [0.915, 3.677, 2.709], [8.005, 9.9, 14.421], [5.471, 8.129, 3.14], [3.744, 13.171, 12.968], [12.582, 1.431, 10.128], [5.37, 6.824, 11.194], [14.382, 12.405, 11.898], [0.585, 7.364, 7.03], [1.927, 9.259, 13.002], [12.986, 13.668, 0.663], [11.698, 12.259, 3.661], [13.541, 5.174, 5.362], [8.504, 2.352, 11.231], [10.713, 5.419, 3.21], [12.418, 11.268, 10.915], [3.462, 12.365, 7.184], [1.319, 2.868, 7.3], [9.769, 8.997, 9.385], [3.177, 7.432, 3.292], [7.932, 6.816, 0.622], [2.237, 1.521, 11.02], [8.356, 5.559, 9.709], [9.438, 1.897, 2.53], [7.308, 7.577, 6.555], [2.341, 1.464, 0.317], [8.376, 11.056, 12.428], [6.323, 11.808, 2.674], [5.192, 2.107, 12.648], [14.369, 12.238, 7.369], [7.334, 4.676, 1.608], [11.21, 3.248, 9.645], [0.665, 4.487, 13.876], [11.187, 7.22, 13.006], [4.889, 10.769, 6.048], [3.725, 12.813, 10.64], [8.126, 1.065, 13.142], [10.604, 3.91, 14.449], [5.641, 6.295, 7.688], [14.374, 10.979, 1.004], [4.592, 0.768, 5.801], [6.927, 11.187, 7.045], [10.355, 6.802, 10.014], [0.117, 8.881, 14.373], [3.994, 5.959, 6.093], [5.828, 0.786, 1.931], [12.653, 4.702, 8.4], [7.956, 4.664, 11.817], [8.159, 12.814, 5.823], [9.053, 9.615, 3.92], [2.992, 11.235, 2.991], [7.887, 9.638, 10.609], [13.091, 8.266, 7.661], [9.501, 4.832, 5.146], [6.962, 2.19, 8.307], [13.873, 4.498, 1.249], [2.626, 7.327, 1.021], [12.88, 1.454, 6.197], [11.532, 14.303, 8.91], [10.242, 0.189, 13.764], [13.685, 14.248, 12.994], [10.814, 12.91, 10.655], [2.194, 6.005, 9.844], [1.042, 5.399, 4.266], [3.6, 14.588, 1.686], [13.016, 1.389, 1.18], [12.676, 8.718, 3.97], [3.627, 2.533, 4.319], [5.618, 9.482, 14.25], [4.412, 5.868, 0.375]], "Si": [[1.53, 12.386, 5.909], [4.483, 1.651, 10.512], [13.752, 3.456, 6.86], [9.5, 4.06, 1.841], [3.3, 0.841, 12.947], [10.809, 1.789, 0.682], [8.308, 11.771, 3.805], [0.451, 0.846, 6.695], [2.489, 8.276, 9.754], [11.124, 10.127, 3.102], [5.813, 7.588, 0.906]]}}, "structure_relaxed_by_dft": {"cubic_cell_side_angstrom": 14.548, "positions_angstrom": {"Se": [[1.384, 10.601, 4.395], [1.786, 11.953, 0.963], [4.477, 9.16, 10.449], [5.511, 14.445, 9.717], [2.212, 8.838, 7.293], [12.841, 9.723, 6.042], [4.509, 3.413, 8.827], [3.269, 6.193, 11.963], [1.482, 14.325, 4.9], [9.869, 12.759, 2.326], [0.824, 13.939, 8.562], [12.099, 7.37, 0.776], [6.675, 1.41, 6.36], [7.505, 6.342, 4.684], [1.081, 10.213, 10.418], [6.911, 13.22, 1.134], [5.145, 4.214, 4.663], [13.523, 6.678, 11.855], [14.041, 4.367, 12.016], [11.132, 9.577, 0.856], [1.069, 3.454, 2.672], [7.5, 10.064, 13.833], [5.341, 8.059, 3.07], [4.182, 13.28, 13.037], [12.473, 1.29, 10.383], [5.269, 6.988, 11.061], [13.466, 12.62, 11.914], [0.654, 7.106, 6.945], [1.889, 9.779, 12.63], [13.146, 13.646, 0.892], [11.836, 12.078, 3.524], [13.372, 4.913, 5.23], [8.558, 2.276, 11.313], [10.579, 5.712, 3.2], [11.325, 11.846, 11.992], [3.465, 12.132, 7.352], [1.321, 2.819, 7.255], [9.977, 8.918, 9.29], [3.059, 7.345, 3.191], [7.858, 7.026, 0.433], [2.188, 1.365, 11.073], [8.509, 5.515, 9.666], [9.17, 2.157, 2.725], [7.066, 7.758, 6.473], [2.547, 1.513, 0.423], [7.636, 10.94, 11.684], [6.558, 11.286, 2.483], [5.127, 2.399, 12.498], [14.413, 12.092, 7.369], [7.369, 4.838, 1.327], [11.214, 3.142, 9.771], [1.171, 4.341, 13.611], [11.498, 6.966, 13.028], [5.017, 10.717, 6.186], [4.02, 12.897, 10.706], [8.063, 1.189, 13.297], [10.798, 3.769, 0.017], [5.464, 6.442, 7.657], [14.325, 10.833, 0.91], [4.539, 0.767, 6.073], [7.055, 11.481, 6.956], [10.515, 6.778, 10.123], [0.13, 8.992, 13.898], [3.966, 5.898, 5.977], [5.792, 0.421, 2.234], [12.588, 4.541, 8.371], [7.955, 4.631, 11.722], [8.085, 13.029, 5.47], [9.265, 9.554, 4.263], [3.05, 11.073, 2.809], [7.782, 9.351, 9.923], [13.1, 8.006, 7.57], [9.434, 5.027, 5.151], [6.704, 2.834, 8.392], [14.203, 4.004, 0.909], [2.572, 7.325, 0.887], [12.87, 1.24, 6.274], [11.543, 14.103, 9.056], [10.11, 0.169, 13.971], [14.017, 14.445, 13.358], [9.962, 13.227, 10.459], [1.947, 6.366, 9.959], [0.923, 5.235, 4.181], [3.55, 14.365, 1.752], [12.555, 1.052, 2.066], [12.846, 8.538, 3.959], [3.792, 2.401, 4.352], [5.198, 9.494, 14.169], [4.333, 5.81, 0.312]], "Si": [[1.644, 12.27, 5.929], [4.363, 1.772, 10.416], [13.679, 3.3, 6.824], [9.499, 4.23, 1.835], [3.434, 0.913, 12.96], [10.639, 1.704, 1.009], [8.449, 11.616, 3.728], [0.511, 0.747, 6.748], [2.433, 8.567, 9.562], [11.233, 9.908, 3.135], [5.683, 7.594, 0.816]]}}, "run_times": ["melt and quench on a learned NEP in LAMMPS, and an anneal on PET-MAD-S 1.6, 6 runs (100 atoms): 1,051 to 1,224 s each on 4 vCPUs (AMD EPYC).", "r²SCAN+rVV10 relaxation in VASP, 6 runs (100 atoms): 1,318 to 1,938 s each on 16 vCPUs (AMD EPYC).", "r²SCAN response to a field in VASP, 4 runs (100 atoms): 1,537 to 2,838 s each on 16 vCPUs (AMD EPYC).", "r²SCAN+rVV10 force constants in VASP, 4 runs (100 atoms): 404 to 847 s each on 16 vCPUs (AMD EPYC, Intel Xeon).", "r²SCAN+rVV10 elastic constants in VASP, 6 runs (100 atoms): 848 to 1,356 s each on 16 vCPUs (AMD EPYC, Intel Xeon).", "HSE06 levels in VASP, 4 runs (100 atoms): 176 to 279 s each on 16 vCPUs (AMD EPYC).", "r²SCAN optical spectrum in VASP, 4 runs (100 atoms): 420 to 645 s each on 16 vCPUs (AMD EPYC, Intel Xeon)."]}